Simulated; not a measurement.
{"formula": "Sc(IO3)3", "space_group": "R-3", "property": "effective masses", "method": {"name": "r²SCAN+rVV10 without spin–orbit coupling or phonons, as the bare bands' conductivity masses, averaged over each edge's carriers at 300 K", "program": "The DFT code and BoltzTraP2 26.3.1", "known_error": "We have no test on bands as narrow as its holes', whose masses depend strongly on the functional, and whose real carriers often hop as small polarons, while in our tests the electrons' masses of 12 semiconductors were 8% off HSE06's."}, "notes": ["A carrier's mass is the harmonic mean over directions.", "The distance to the next band is the least at one k-point, among the states within 0.1 eV of the edge.", "Spin–orbit coupling on its heavy atoms can change the masses markedly.", "Coordinates of k are in the reciprocal axes of the conventional cell.", "The remaining notes are on the crystal's structure and ground state.", "The gap in r²SCAN+rVV10 is typically 20 to 30% too narrow, by our tests."], "values": {"electron_mass_mₑ": 1.7, "electron_masses_by_direction_mₑ": {"in the ab plane": 3.7, "along c": 0.79}, "electron_density_of_states_mass_mₑ": 2.6, "effective_density_of_conduction_states_at_300_K_per_cm3": 1e+20, "conduction_bottom_at": "zone-boundary point k = (0, 0, 1.5)", "distance_to_the_next_conduction_band_eV": 0.08, "hole_mass_mₑ": 7.4, "hole_masses_by_direction_mₑ": {"in the ab plane": 8.1, "along c": 6.3}, "hole_density_of_states_mass_mₑ": 12, "effective_density_of_valence_states_at_300_K_per_cm3": 1.1e+21, "valence_top_at": "near k = (0.07, 0.41, 0.61)", "distance_to_the_next_valence_band_eV": 0.0}, "structure": {"cell": {"a": 9.724, "c": 13.904}, "sites": [["Sc", "6c", 0, 0, 0.1752], ["I", "18f", 0.0043, 0.296, 0.5816], ["O", "18f", 0.0247, 0.7558, 0.5456], ["O", "18f", 0.0267, 0.1835, 0.2669], ["O", "18f", 0.0363, 0.195, 0.9073]], "relaxed_in": "r²SCAN+rVV10", "starting_structure": "a measured one from the Crystallography Open Database"}, "ground_state": {"method": "r²SCAN+rVV10", "program": "dft", "energy_above_hull_meV_per_atom": 0, "magnetic_order": "none"}, "run_times": {"this_property": ["r²SCAN+rVV10 single point with band energies, 5 runs (26 atoms, 32 k-points): from 12 s (bands at 30 k-points) to 48 s (bands at 320 k-points) on 16 vCPUs (AMD EPYC), summing to 2.8 min.", "r²SCAN+rVV10 single point with band energies (26 atoms, 32 k-points, bands at 1 k-point): 13 s on 4 vCPUs (AMD EPYC).", "BoltzTraP2, band interpolation and Boltzmann transport (26 atoms, 15 bands, 491 irreducible k-points): 6 s on 4 vCPUs (AMD EPYC).", "Together these used 46 vCPU-minutes."]}}